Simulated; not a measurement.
{"formula": "Mg6CoO8", "space_group": "Fm-3m", "property": "effective masses", "method": {"name": "r²SCAN+U without spin–orbit coupling or phonons, as the bare bands' conductivity masses, averaged over each edge's carriers at 300 K", "program": "The DFT code and BoltzTraP2 26.3.1"}, "notes": ["The distance to the next band is the least at one k-point, among the states within 0.1 eV of the edge.", "The masses are averaged over magnetic domains.", "The moments are held in their order, which a real crystal may have lost at 300 K. Another order, even of nearly the same energy, can halve or double a heavy mass.", "These masses can depend strongly on the U, and with the same U two codes differed by a quarter in one of our tests. Real carriers in such a crystal may hop as small polarons, which are left out.", "The remaining notes are on the crystal's structure and ground state.", "In our tests on oxides, the gap in r²SCAN with a U missed measured ones by 0.5 eV on average, and was about as often too wide as too narrow.", "r²SCAN+U can choose the wrong magnetic order, or give one to a crystal that really has none."], "caution": "Some of these results are doubtful; see the notes after them.", "structure": {"cell": {"a": 8.338}, "sites": [["Mg", "24d", 0, 0.25, 0.25], ["Co", "4a", 0, 0, 0], ["O", "8c", 0.25, 0.25, 0.25], ["O", "24e", 0.2278, 0, 0]], "relaxed_in": "r²SCAN+U (U = 2.3 eV on Co)", "starting_structure": "a calculated one from the Alexandria database"}, "values": {"electron_mass_mₑ": 3.7, "electron_density_of_states_mass_mₑ": 2.5, "effective_density_of_conduction_states_at_300_K_per_cm3": 1e+20, "distance_to_the_next_conduction_band_of_its_spin_eV": 0.04, "hole_mass_mₑ": 7.4, "hole_density_of_states_mass_mₑ": 11, "effective_density_of_valence_states_at_300_K_per_cm3": 9.3e+20, "distance_to_the_next_valence_band_of_its_spin_eV": 0.0}, "ground_state": {"method": "r²SCAN+U", "program": "dft", "energy_above_hull_meV_per_atom": 0, "magnetic_order": "antiferromagnetic"}, "notes_on_the_results": {"notes": ["The magnetic cell is twice as large as the crystal's primitive cell. That folds the bands, so the next band can be the same one, brought from another wavevector."], "on_the_method": {"known_error": "We have no test on magnets or on bands as narrow as its electrons' and holes', whose masses depend strongly on the functional and the U, and whose real carriers often hop as small polarons."}}, "run_times": {"this_property": ["r²SCAN+U single point with band energies, 5 runs (30 atoms, 160 k-points, spin-polarised): from 27 s (bands at 63 k-points) to 78 s (bands at 320 k-points) on 16 vCPUs (AMD EPYC), summing to 4.6 min.", "BoltzTraP2, band interpolation and Boltzmann transport (30 atoms, 24 bands, 578 irreducible k-points): 7 s on 4 vCPUs (AMD EPYC).", "Together these used 74 vCPU-minutes."]}}